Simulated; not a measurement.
{"formula": "Cd2ZnSe2S", "space_group": "Cmc2_1", "property": "vacancy", "of": {"defect": "Se vacancy", "charge": 0}, "method": {"name": "r²SCAN+rVV10 supercell, relaxed in a fixed cell", "program": "dft", "known_error": "In 25 pure metals the vacancy's energy was 0.3 eV from the measured one on average and up to 1.1 eV off, and five vacancies other than O's in compounds with a gap were 0.2 to 1.1 eV too low; no alloy or metallic compound was checked, and of magnetic compounds only two oxides, whose O vacancies were 0.3 and 0.9 eV too high."}, "notes": ["It is in a supercell of 72 atoms that repeats every 12.5 Å.", "In the compound the chemical potential of Se is at most its element's, and wherever it is lower, the vacancy costs less by as much.", "Only the neutral defect was calculated, though in a crystal with a gap a charged one may cost less.", "The remaining notes are on the crystal's structure and ground state.", "The gap in r²SCAN+rVV10 is typically 20 to 30% too narrow, by our tests."], "structure": {"cell": {"a": 12.505, "b": 7.166, "c": 6.708}, "sites": [["Cd", "8b", 0.1588, 0.1754, 0], ["Zn", "4a", 0, 0.3515, 0.4833], ["Se", "8b", 0.1557, 0.1793, 0.6059], ["S", "4a", 0, 0.3563, 0.1348]], "relaxed_in": "r²SCAN+rVV10", "starting_structure": "a calculated one from the Alexandria database"}, "values": {"formation_energy_with_its_atom_put_in_its_element_eV": 2.91, "the_same_with_no_atom_moved_eV": 4.05, "element_as": "trigonal Se (space group P3_121)", "change_of_net_moment_muB": 0.0}, "ground_state": {"method": "r²SCAN+rVV10", "program": "dft", "energy_above_hull_meV_per_atom": 22, "magnetic_order": "none"}, "notes_on_the_results": {"notes": ["Relaxing moves the nearest atoms: 1 Zn by 0.55 Å outwards; 3 Cd by 0.63 Å inwards on average. The distances that shorten by 0.4 Å or more, to under 3.6 Å, are 2 Cd–Cd from 4.19 to 3.03 Å and 1 Cd–Cd from 4.25 to 3.13 Å.", "The crystal's gap in r²SCAN+rVV10 is 1.47 eV, and the vacancy leaves no level deep in it, and no free electrons or holes. Its filled levels lie in the valence band or near it, so any electrons that it frees lie that low, which doesn't rule out a deep donor.", "A learned potential (PET-OMat) gave DFT its first guess, and found no other low minimum by pushing the atoms around this vacancy. From the undistorted crystal, DFT reached the same energy."]}, "run_times": {"this_property": ["The learned potential PET-OMat, relaxations of a supercell with a vacancy (71 atoms, 1 defect position): 44 s on 16 vCPUs (AMD EPYC).", "r²SCAN+rVV10 relaxation in a fixed cell, 2 runs (71 atoms, 4 k-points): 5 s (4 steps) and 6 s (9 steps) on one H100 GPU.", "r²SCAN+rVV10 relaxation in a fixed cell (72 atoms, 4 k-points, 5 steps): 44 s on 16 vCPUs (AMD EPYC).", "r²SCAN+rVV10 single point, 2 runs (71 atoms): 5 s (4 k-points, spin-polarised) and 6 s (16 k-points) on one H100 GPU.", "r²SCAN+rVV10 single point, 6 runs: from 12 s (12 atoms, 24 k-points) to 6.9 min (71 atoms, 4 k-points, spin-polarised) on 4 vCPUs, summing to 13 min.", "Together these used 75 vCPU-minutes and 23 s of an H100.", "Its runs, timed or not, include those on the perfect crystal, but not any shared ones behind its element's energy."]}}